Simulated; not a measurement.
{"material": "amorphous Hf₂Si₂O₅N₂", "defect": "Mo in place of Hf", "method": "These results are calculated by density functional theory, in the hybrid HSE06 unless a key names another functional. The film is modelled by 6 periodic cells, with no surface, which were chosen from 12 for a low energy, a wide gap and few dangling bonds. First the learned potential PET-MAD-S 1.6 quenched them from the melt at about 70 K/ps, with springs to keep hot anions from pairing. r²SCAN then aged each by keeping whichever of over 100 local disturbances lowered it, and r²SCAN+rVV10 relaxed it to zero stress. Plain r²SCAN then relaxed its atoms once more. Each site is a random Hf atom of a cell. The film only relaxes about the defect, and isn't melted or annealed with it, so an impurity that was there during growth may be bonded otherwise. Our plane-wave PAW DFT code relaxed each charge at fixed volume and spin, first in r²SCAN (500 eV) from distorted starts and from the neighbouring charges' structures, and then in HSE06 (450 eV) from the best of those, at Γ. Spin–orbit coupling and zero-point motion are left out. Charged cells have Kumagai and Oba's correction, and vertical levels that of Gake et al., both in our own code, with the film's dielectric constants from perturbation theory in r²SCAN, at Γ in one to three of its cells.", "known_error": "In our tests, mostly on vacancies, H and main-group guests in oxides and nitrides, a site's thermodynamic level in HSE06 moved by 0.05 eV in VASP at the same structures (root mean square), by 0.2 in a cell four times as large, and by 0.2 with 60% more starts, which moved a mean of six sites by 0.1. Most hardly moved, and a few by 1 eV or more. Those starts moved HSE06's vertical levels by 0.4 eV, and formation energies in both HSE06 and r²SCAN by 0.2, apart from two sites in Si₃N₄. Where we compared them, HSE06's gaps of such cells lay from about 1.5 eV under measured ones (SiO₂ and AlN) to about 1 over (Nb₂O₅), so whether a level near an edge is in a real film's gap isn't settled.", "check_against_measurements": "We found no measured level of an identified defect in an amorphous nitride. In HSE06, eleven vertical levels in amorphous oxides were 0.9 eV from measured absorption, photoemission and detrapping energies (root mean square), which misses our bar of 0.6, though an absorption also has the attraction that these leave out. The error in a change was 1.2 eV, against 2.1 for predicting none. HSE06's thermodynamic levels in two silicate glasses failed against redox potentials in melts: under 80% of pairs were in order, and changes were worse than predicting none. A melt compensates each charge and these cells don't, and the errors follow the defect's charge, by about 1 eV for each unit.", "definitions": "A level is the Fermi level at which two relaxed charges are equal in energy, whatever barrier lies between them. A vertical level keeps the atoms of its first charge, and has no attraction between electron and hole. Each method's edges are its own highest filled and lowest empty levels of the same cell with nothing added. They can be tail states, and they and the film's own traps can lie on the miscoordinated atoms that a fast quench leaves. U is the level at which a charge gains an electron less that at which it loses one. It is given only at sites where every carrier is on or beside the defect, and the spin on the Mo changes in both steps with no bond between anions made or broken, so its mean needn't be the difference of the mean levels. A carrier counts as spread if under about half of it lies in a sphere of 15 atoms' volume. So small a cell can't hold a shallow, hydrogen-like state. A state with no unpaired electron is spin-restricted. Each method has its own state of each charge, which is the lowest that it found, except that one with a spread carrier has to be 0.7 eV lower to count, and one with a carrier trapped elsewhere 0.5 eV. Charges that weren't tried can be lower, as the film itself can trap further carriers. A bond is any contact within 0.45 Å of the covalent radii's sum that no third atom bridges at over 80°. Formation energies have the Fermi level at the method's own valence edge, and exchange atoms with bcc Mo and hcp Hf. They leave out what the glass itself gained, where undoing the defect shows a gain. If the Mo held all the change, its formal valence would be the charge plus 4. An atom's spin or share is that in its Voronoi cell.", "charges_tried": ["+2", "+1", "0", "−1"], "site": "6 of 6", "place_angstrom": [9.83, 2.17, 5.11], "bonds_of_the_Hf_that_was_there_in_r2scan": "O at 2.03, O at 2.08, O at 2.09, O at 2.13, O at 2.13, O at 2.15, O at 2.46 Å", "the_host_cells_atoms_by_number_of_bonds_in_r2scan": {"Hf": {"5": 5, "6": 11, "7": 4}, "N": {"3": 12, "4": 8}, "O": {"2": 18, "3": 31, "4": 1}, "Si": {"4": 18, "5": 2}}, "structure_before_relaxing_made_from_the_r2scan_host": {"lattice_angstrom": [[11.024, -0.077, -0.093], [-0.079, 11.324, 0.432], [-0.09, 0.417, 10.899]], "positions_angstrom": {"Hf1": [6.09, 1.53, 8.98], "Hf2": [8.43, 10.49, 3.09], "Hf3": [1.58, 3.59, 2.9], "Hf4": [5.06, 10.51, 1.46], "Hf5": [4.3, 9.34, 9.01], "Hf6": [10.62, 0.95, 1.78], "Hf7": [8.04, 10.81, 10.85], "Hf8": [10.64, 4.67, 10.72], "Hf9": [9.04, 4.27, 2.69], "Hf10": [8.97, 3.08, 8.25], "Hf11": [4.2, 6.08, 1.06], "Hf12": [1.22, 7.35, 8.74], "Hf13": [5.39, 2.86, 1.69], "Hf14": [4.66, 0.62, 5.71], "Hf15": [7.58, 7.58, 1.77], "Hf16": [5.88, 6.02, 4.32], "Hf17": [6.83, 9.03, 6.54], "Hf18": [0.62, 0.16, 7.28], "Hf19": [3.32, 4.26, 9.53], "N20": [4.47, 4.18, 0.36], "N21": [9.35, 8.42, 0.52], "N22": [6.38, 4.64, 5.89], "N23": [2.34, 3.89, 4.8], "N24": [6.11, 8.58, 8.34], "N25": [2.77, 8.55, 7.94], "N26": [10.35, 4.59, 8.78], "N27": [3.22, 1.87, 6.71], "N28": [10.28, 10.21, 2.36], "N29": [0.1, 7.03, 10.56], "N30": [4.55, 11.36, 8.29], "N31": [3.53, 11.46, 4.35], "N32": [8.59, 0.63, 0.89], "N33": [2.95, 11.33, 1.57], "N34": [6.99, 7.4, 5.27], "N35": [7.08, 9.57, 1.71], "N36": [0.62, 6.29, 7.1], "N37": [1.99, 0.59, 9.16], "N38": [8.11, 6.02, 3.23], "N39": [8.09, 1.12, 8.86], "O40": [8.86, 3.36, 10.31], "O41": [8.59, 8.53, 3.56], "O42": [5.82, 3.94, 3.45], "O43": [9.76, 11.42, 6.86], "O44": [5.31, 10.02, 5.45], "O45": [4.89, 7.45, 10.23], "O46": [0.99, 9.53, 0.45], "O47": [0.25, 1.16, 10.98], "O48": [2.34, 5.95, 9.48], "O49": [0.98, 5.07, 1.56], "O50": [7.14, -0.26, 6.49], "O51": [7.63, 3.17, 1.69], "O52": [4.08, 6.22, 5.09], "O53": [8.42, 1.95, 6.56], "O54": [4.57, 9.25, 2.95], "O55": [1.57, 3.82, 7.44], "O56": [10.68, 3.61, 3.78], "O57": [8.69, 10.21, 8.87], "O58": [9.91, 6.76, 5.06], "O59": [10.83, 1.75, 8.39], "O60": [9.41, 0.84, 3.57], "O61": [9.27, 7.57, 8.9], "O62": [6.63, 5.94, 8.47], "O63": [1.45, 6.4, 4.51], "O64": [0.75, 8.58, 5.9], "O65": [3.11, 8.83, 5.13], "O66": [4.48, 4.62, 7.97], "O67": [5.93, 1.95, 5.16], "O68": [1.47, 3.31, 10.19], "O69": [11.08, 9.4, 8.26], "O70": [7.42, 7.37, 10.6], "O71": [0.76, 1.85, 5.85], "O72": [6.83, 3.38, 8.17], "O73": [10.47, 2.99, 1.45], "O74": [3.44, 2.48, 2.37], "O75": [6.36, 2.54, 10.73], "O76": [8.83, 8.86, 6.69], "O77": [1.34, 1.47, 2.88], "O78": [6.04, 11.15, 10.55], "O79": [9.16, 5.91, 11.56], "O80": [8.17, 3.26, 4.29], "O81": [3.55, 10.05, 10.79], "O82": [10.08, 3.82, 6.45], "O83": [5.72, 6.71, 2.21], "O84": [4.07, 2.23, 9.29], "O85": [0.35, 7.68, 2.18], "O86": [5.6, 0.86, 1.91], "O87": [3.16, 5.25, 2.84], "O88": [2.58, 7.16, 0.89], "O89": [2.0, 10.73, 6.64], "Si90": [8.4, 0.37, 7.3], "Si91": [9.38, 7.33, 10.55], "Si92": [3.4, 1.16, 8.24], "Si93": [4.08, 9.84, 4.34], "Si94": [0.16, 4.71, 7.44], "Si95": [0.42, 7.02, 5.6], "Si96": [2.19, 9.13, 6.43], "Si97": [6.04, 4.7, 7.55], "Si98": [2.03, 2.91, 6.14], "Si99": [2.28, 10.51, 0.27], "Si100": [2.82, 5.51, 4.44], "Si101": [0.88, 1.87, 9.71], "Si102": [1.08, 6.67, 1.13], "Si103": [9.5, 8.98, 8.13], "Si104": [6.31, 7.25, 9.37], "Si105": [10.78, 8.97, 1.37], "Si106": [2.92, 0.9, 2.57], "Si107": [7.98, 2.14, 0.44], "Si108": [8.48, 7.16, 4.46], "Si109": [6.6, 3.36, 4.82], "Mo110": [9.83, 2.17, 5.11]}}, "gap_in_hse06_ev": 4.27, "gap_in_r2scan_ev": 3.34, "levels": [{"charges": "+2/+1", "above_valence_edge_in_hse06_ev": 1.13, "below_conduction_edge_in_hse06_ev": 3.15, "above_valence_edge_in_r2scan_ev": 0.8}, {"charges": "+1/0", "above_valence_edge_in_hse06_ev": 1.64, "below_conduction_edge_in_hse06_ev": 2.63, "above_valence_edge_in_r2scan_ev": 1.17}, {"charges": "0/−1", "above_valence_edge_in_hse06_ev": 2.48, "below_conduction_edge_in_hse06_ev": 1.8, "above_valence_edge_in_r2scan_ev": 1.94}], "vertical_levels": [{"from_charge": "+2", "to_charge": "+1", "above_valence_edge_in_hse06_ev": 2.42, "below_conduction_edge_in_hse06_ev": 1.85}, {"from_charge": "+1", "to_charge": "+2", "above_valence_edge_in_hse06_ev": -0.01, "below_conduction_edge_in_hse06_ev": 4.28, "notes_on_hse06": ["Here it lies within the valence band."]}, {"from_charge": "+1", "to_charge": "0", "above_valence_edge_in_hse06_ev": 3.08, "below_conduction_edge_in_hse06_ev": 1.2}, {"from_charge": "0", "to_charge": "+1", "above_valence_edge_in_hse06_ev": 0.57, "below_conduction_edge_in_hse06_ev": 3.71}, {"from_charge": "0", "to_charge": "−1", "above_valence_edge_in_hse06_ev": 3.68, "below_conduction_edge_in_hse06_ev": 0.59}, {"from_charge": "−1", "to_charge": "0", "above_valence_edge_in_hse06_ev": 1.35, "below_conduction_edge_in_hse06_ev": 2.93}], "u_by_charge_in_hse06_ev": {"+1": 0.52, "0": 0.84}, "states_in_hse06": [{"charge": "+2", "unpaired_electrons": 0, "lowest_of_the_charges_tried_at_fermi_levels": "below 1.13 eV", "formation_energy_in_r2scan_ev": 3.96, "correction_included_in_hse06_ev": 0.22, "bonds_of_the_added_Mo": "O at 1.76, O at 1.85, O at 1.85, O at 1.91, O at 2.08, O at 2.09 Å", "other_minima": [{"uncorrected_energy_over_this_in_hse06_ev": 0.48, "unpaired_electrons": 2, "carriers": "some trapped elsewhere in the film"}], "unpaired_electrons_tried_in_either_method": [0, 2], "starts": {"HSE06": 2, "r²SCAN": 12}, "largest_force_ev_per_angstrom": 0.043, "relaxed_positions_of_atoms_that_moved_over_0.15_angstrom": {"Hf2": [8.35, 10.56, 3.22], "Hf7": [8.13, 10.83, 11.05], "Hf9": [9.03, 4.45, 2.61], "Hf15": [7.42, 7.56, 1.68], "Hf18": [0.57, -0.19, 7.57], "N25": [2.68, 8.67, 7.92], "N28": [10.11, 10.23, 2.3], "N32": [8.57, 0.76, 1.02], "N38": [8.18, 6.27, 3.14], "O41": [8.59, 8.89, 4.14], "O43": [9.75, 11.16, 7.17], "O45": [4.72, 7.42, 10.14], "O51": [7.63, 3.32, 1.63], "O53": [8.74, 1.99, 6.26], "O57": [8.58, 9.98, 9.08], "O60": [9.58, 1.05, 3.76], "O61": [9.1, 7.35, 9.08], "O69": [10.97, 9.13, 8.48], "O70": [7.14, 7.34, 10.7], "O71": [0.56, 2.04, 5.67], "O72": [6.94, 3.31, 8.08], "O76": [8.74, 8.66, 6.88], "O89": [1.74, 10.76, 6.59], "Si90": [8.43, -0.03, 7.54], "Si91": [9.49, 7.26, 10.66], "Si103": [9.37, 8.73, 8.31], "Mo110": [9.89, 2.39, 4.99]}}, {"charge": "+1", "unpaired_electrons": 1, "carriers": "on or beside the defect", "lowest_of_the_charges_tried_at_fermi_levels": "above 1.13 eV and below 1.64 eV", "formation_energy_in_r2scan_ev": 4.76, "correction_included_in_hse06_ev": 0.03, "bonds_of_the_added_Mo": "O at 1.77, O at 1.90, O at 2.00, O at 2.03, O at 2.06, O at 2.11 Å", "atoms_with_most_spin": [{"atom": "Mo110", "spin": 0.81}], "unpaired_electrons_tried_in_either_method": [1], "starts": {"HSE06": 3, "r²SCAN": 7}, "largest_force_ev_per_angstrom": 0.049, "relaxed_positions_of_atoms_that_moved_over_0.15_angstrom": {"Hf14": [4.45, 0.66, 5.71], "N27": [2.93, 1.79, 6.8], "O43": [9.84, 11.22, 7.11], "O50": [7.26, -0.29, 6.61], "O53": [8.68, 1.99, 6.37], "O55": [1.52, 3.94, 7.35], "O56": [10.54, 3.65, 3.84], "O57": [8.72, 10.06, 9.03], "O60": [9.48, 0.94, 3.66], "O67": [5.82, 1.97, 5.3], "O69": [11.13, 9.24, 8.32], "O71": [0.57, 1.89, 5.78], "Si90": [8.53, 0.06, 7.52], "Si98": [1.88, 2.93, 6.12], "Mo110": [9.76, 2.38, 5.02]}}, {"charge": "0", "unpaired_electrons": 2, "carriers": "on or beside the defect", "lowest_of_the_charges_tried_at_fermi_levels": "above 1.64 eV and below 2.48 eV", "formation_energy_in_r2scan_ev": 5.93, "bonds_of_the_added_Mo": "O at 1.96, O at 1.98, O at 2.01, O at 2.05, O at 2.10, O at 2.11 Å", "atoms_with_most_spin": [{"atom": "Mo110", "spin": 1.59}], "unpaired_electrons_tried_in_either_method": [0, 2], "starts": {"HSE06": 2, "r²SCAN": 10}, "largest_force_ev_per_angstrom": 0.02, "relaxed_positions_of_atoms_that_moved_over_0.15_angstrom": {"Hf14": [4.48, 0.65, 5.72], "Hf18": [0.74, 0.26, 7.18], "N27": [3.01, 1.82, 6.79], "O43": [9.89, 11.13, 7.04], "O53": [8.7, 1.83, 6.53], "O67": [5.84, 1.97, 5.29], "O69": [11.15, 9.2, 8.33], "Si90": [8.55, 0.27, 7.34], "Mo110": [9.79, 2.38, 4.97]}}, {"charge": "−1", "unpaired_electrons": 3, "carriers": "on or beside the defect", "lowest_of_the_charges_tried_at_fermi_levels": "above 2.48 eV", "formation_energy_in_r2scan_ev": 7.87, "correction_included_in_hse06_ev": 0.22, "bonds_of_the_added_Mo": "O at 2.04, O at 2.06, O at 2.06, O at 2.13, O at 2.13, O at 2.20 Å", "atoms_with_most_spin": [{"atom": "Mo110", "spin": 2.38}, {"atom": "O56", "spin": 0.1, "from_the_added_atom_angstrom": 2.1, "bonds": "Hf at 2.04, Hf at 2.11, Mo at 2.13 Å"}], "unpaired_electrons_tried_in_either_method": [1, 3], "starts": {"HSE06": 2, "r²SCAN": 12}, "largest_force_ev_per_angstrom": 0.026, "relaxed_positions_of_atoms_that_moved_over_0.15_angstrom": {"Hf14": [4.5, 0.66, 5.72], "Hf18": [0.74, 0.35, 7.16], "N27": [3.05, 1.85, 6.8], "O43": [9.91, 11.09, 7.09], "O50": [7.29, -0.32, 6.51], "O53": [8.71, 1.8, 6.56], "O56": [10.71, 3.89, 3.68], "O57": [8.72, 10.11, 8.98], "O61": [9.12, 7.5, 8.99], "O69": [11.12, 9.11, 8.38], "O76": [8.81, 8.73, 6.79], "Si90": [8.55, 0.27, 7.33], "Mo110": [9.82, 2.46, 4.98]}}]}